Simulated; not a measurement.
{"formula": "ZnSnAs2", "space_group": "I-42d", "property": "the elastic constants, and the bulk, shear and Young's moduli", "method": {"name": "small strains, starting from the crystal as relaxed in AM05", "program": "VASP 6.6.1", "run_in": "AM05", "as_run": ["VASP strained the relaxed crystal, in AM05."], "in_general": "The cell is strained slightly along each independent direction, its atoms are relaxed, and the elastic constants are read from the stresses, in the ground state's own method and magnetic order. The moduli are Hill's means for a dense polycrystal at 0 K. They say how a perfect crystal gives at first, and nothing of when it yields or breaks. Our DFT code, VASP or ABINIT gives the forces and stresses, and our own scripts fit the constants to them. Outside our DFT code they also relax the atoms, and they correct VASP's stress for its cutoff."}, "notes": ["VASP strained the relaxed crystal, in AM05."], "structure": {"cell": {"a": 5.852, "c": 11.759}, "sites": [["Zn", "4a", 0, 0, 0], ["Sn", "4b", 0, 0, 0.5], ["As", "8d", 0.2251, 0.25, 0.125]], "relaxed_in": "AM05", "starting_structure": "a measured one from the Crystallography Open Database"}, "values": {"bulk_modulus_in_GPa": 59, "shear_modulus_in_GPa": 33, "Young's_modulus_in_GPa": 83}, "notes_on_the_results": {"notes": ["Elastic constants in GPa (atoms relaxed under strains of about 2%, x along a and y in the plane of a and b): C₁₁ = 87.2, C₁₂ = 44.3, C₁₃ = 43.6, C₃₃ = 89.4, C₄₄ = 43.3, C₆₆ = 43.4.", "A polycrystal, by Hill's mean: bulk modulus 58.5 GPa, shear modulus 33.0 GPa, Young's modulus 83.4 GPa, Poisson's ratio 0.26."]}, "run_times": {"this_calculation": ["The learned potential PET-OMat, finite-difference Hessian to precondition DFT's relaxation, 4 runs (8 atoms): 9 to 10 s each on 4 vCPUs (AMD EPYC), summing to 37 s.", "VASP, AM05 relaxation in a fixed cell for the elastic constants, 4 runs (8 atoms, 12×12×12 k-mesh, 3 steps): 16 to 60 min each on 16 vCPUs, summing to 2.4 h.", "Together these used 38 vCPU-hours."]}}